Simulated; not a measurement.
{"material": "amorphous Al₀.₈Zr₀.₂O₁.₆ on GaN", "family": "amorphous insulators on GaN and silicon carbide", "design": {"channel": "GaN", "host": "Al", "guest": "Zr", "share": 0.2, "nitrogen": 0}, "what": "one periodic stack of amorphous Al₀.₈Zr₀.₂O₁.₆ and GaN(0001), with two interfaces", "formula": "Al36Ga120Zr9H18N120O81", "method": "Quenched from the melt with the learned potential PET-MAD, and partly relaxed in r²SCAN with the channel's inner planes held. The barriers use this stack's line-up, HSE06 edges for the channel, and dielectric-dependent PBE0 edges for the vibrating glass. The channel is two mirrored halves, whose backs are capped with hydrogen and face each other across a gap.", "check_against_measurements": {"summary": "Barriers for holes were compared with 18 photoemission values from three groups, mostly of simple oxides on GaN. A change of insulator within one group's values was 0.63 eV off, against 1.03 eV for predicting no change, but among the metal oxides alone it was hardly better than predicting no change. Barriers for electrons failed the same check (1.6 eV off, no better than no change), and oxynitrides, the interface's own dipole and the other properties are unchecked.", "properties": {"barrier for holes": {"bar": "missed, with an error in a change of 0.63 eV, where 0.5 was allowed and predicting no change gives 1.03", "least_change_taken_as_resolved": "0.65 eV"}}, "failed": {"barrier for electrons": "an error in a change of 1.63 eV, against a bar of 0.50 and 1.60 for predicting no change"}}, "known_limit": "Against 12 measured cases on GaN and SiC, ten of this method's conduction edges were within about 0.8 eV, as often high as low. MgO's was about 3 eV too low, and that of an oxide of Al and Ti 1.5 eV too high. So a change in the barrier for electrons between insulators was no better than predicting none.", "caveats": ["By our own rule, a cell is partly crystallised if its cations' strongest Bragg peak is over half a perfect crystal's. Glassy ones have 0.15 to 0.4 of it, and some lie between.", "The hybrid's gaps of these glasses can miss those of real films by about 2 eV either way. Silica's is 9.9 eV against a measured 8.9 (Afanas'ev and Stesmans, 2000), and MgO's barriers on GaN are 2.3 eV for holes and 0.1 for electrons, against a measured 1.2 and 2.8 (Supardan and colleagues, 2019)."], "against_photoemission": "This very pair wasn't compared. In the check's Al₂O₃ on GaN, the insulator's conduction edge over the channel's valence edge is 0.13 eV above the median of 3 series of measurements (whose values span 0.8 eV), and the barrier for holes is within 0.1 eV of the median of 2 series of measurements (whose values span 0.8 eV). This design may miss by another amount.", "quench_ps": 13.8, "partly_crystallised": false, "strongest_bragg_peak_of_the_cations": 0.214, "barriers_ev": {"electrons": 2.744, "holes": 1.023}, "r2scan_gap_at_one_k_point_ev": 1.984, "largest_force_left_ev_angstrom": 0.102, "structure_from_learned_potential": {"lattice_angstrom": [[9.567, 5.524, 0.0], [-9.567, 5.524, 0.0], [0.0, 0.0, 44.821]], "sites_fractional": [["Ga", 0.0015, 0.4961, 0.6233], ["Ga", 0.1651, 0.8296, 0.6242], ["Ga", 0.9994, 0.997, 0.6262], ["Ga", 0.1661, 0.3258, 0.6257], ["Ga", 0.3351, 0.6659, 0.6264], ["Ga", 0.3327, 0.1596, 0.6242], ["Ga", 0.5011, 0.4941, 0.6263], ["Ga", 0.6684, 0.8303, 0.625], ["Ga", 0.5003, 0.9948, 0.628], ["Ga", 0.6696, 0.3315, 0.6247], ["Ga", 0.831, 0.6638, 0.6278], ["Ga", 0.8368, 0.1675, 0.6245], ["N", 0.1689, 0.6649, 0.611], ["N", 0.3344, 0.9947, 0.6113], ["N", 0.1664, 0.1592, 0.6105], ["N", 0.3343, 0.4973, 0.6131], ["N", 0.5013, 0.831, 0.6119], ["N", 0.5002, 0.3275, 0.6111], ["N", 0.6647, 0.6611, 0.6115], ["N", 0.8332, 0.9985, 0.6112], ["N", 0.6655, 0.1619, 0.6123], ["N", 0.8359, 0.5015, 0.611], ["N", 0.9972, 0.829, 0.6124], ["N", 0.0048, 0.332, 0.6099], ["Ga", 0.1674, 0.6665, 0.5677], ["Ga", 0.334, 0.9994, 0.5679], ["Ga", 0.1662, 0.1654, 0.5676], ["Ga", 0.3335, 0.4995, 0.5687], ["Ga", 0.5002, 0.8333, 0.5684], ["Ga", 0.5, 0.3327, 0.5678], ["Ga", 0.6664, 0.6657, 0.5682], ["Ga", 0.8335, 0.9999, 0.5679], ["Ga", 0.6661, 0.1656, 0.5683], ["Ga", 0.8336, 0.5012, 0.5678], ["Ga", 0.9989, 0.8325, 0.5684], ["Ga", 0.0009, 0.3332, 0.5672], ["N", 0.0, 0.5, 0.5538], ["N", 0.1667, 0.8333, 0.5538], ["N", 0.0, 0.0, 0.5538], ["N", 0.1667, 0.3333, 0.5538], ["N", 0.3333, 0.6667, 0.5538], ["N", 0.3333, 0.1667, 0.5538], ["N", 0.5, 0.5, 0.5538], ["N", 0.6667, 0.8333, 0.5538], ["N", 0.5, 0.0, 0.5538], ["N", 0.6667, 0.3333, 0.5538], ["N", 0.8333, 0.6667, 0.5538], ["N", 0.8333, 0.1667, 0.5538], ["Ga", 0.0, 0.5, 0.5101], ["Ga", 0.1667, 0.8333, 0.5101], ["Ga", 0.0, 0.0, 0.5101], ["Ga", 0.1667, 0.3333, 0.5101], ["Ga", 0.3333, 0.6667, 0.5101], ["Ga", 0.3333, 0.1667, 0.5101], ["Ga", 0.5, 0.5, 0.5101], ["Ga", 0.6667, 0.8333, 0.5101], ["Ga", 0.5, 0.0, 0.5101], ["Ga", 0.6667, 0.3333, 0.5101], ["Ga", 0.8333, 0.6667, 0.5101], ["Ga", 0.8333, 0.1667, 0.5101], ["N", 0.1667, 0.6667, 0.4958], ["N", 0.3333, 1.0, 0.4958], ["N", 0.1667, 0.1667, 0.4958], ["N", 0.3333, 0.5, 0.4958], ["N", 0.5, 0.8333, 0.4958], ["N", 0.5, 0.3333, 0.4958], ["N", 0.6667, 0.6667, 0.4958], ["N", 0.8333, 1.0, 0.4958], ["N", 0.6667, 0.1667, 0.4958], ["N", 0.8333, 0.5, 0.4958], ["N", 0.0, 0.8333, 0.4958], ["N", 1.0, 0.3333, 0.4958], ["Ga", 0.1667, 0.6667, 0.4522], ["Ga", 0.3333, 1.0, 0.4522], ["Ga", 0.1667, 0.1667, 0.4522], ["Ga", 0.3333, 0.5, 0.4522], ["Ga", 0.5, 0.8333, 0.4522], ["Ga", 0.5, 0.3333, 0.4522], ["Ga", 0.6667, 0.6667, 0.4522], ["Ga", 0.8333, 1.0, 0.4522], ["Ga", 0.6667, 0.1667, 0.4522], ["Ga", 0.8333, 0.5, 0.4522], ["Ga", 0.0, 0.8333, 0.4522], ["Ga", 1.0, 0.3333, 0.4522], ["N", 0.0, 0.5, 0.4379], ["N", 0.1667, 0.8333, 0.4379], ["N", 0.0, 0.0, 0.4379], ["N", 0.1667, 0.3333, 0.4379], ["N", 0.3333, 0.6667, 0.4379], ["N", 0.3333, 0.1667, 0.4379], ["N", 0.5, 0.5, 0.4379], ["N", 0.6667, 0.8333, 0.4379], ["N", 0.5, 0.0, 0.4379], ["N", 0.6667, 0.3333, 0.4379], ["N", 0.8333, 0.6667, 0.4379], ["N", 0.8333, 0.1667, 0.4379], ["Ga", 0.0, 0.5, 0.3942], ["Ga", 0.1667, 0.8333, 0.3942], ["Ga", 0.0, 0.0, 0.3942], ["Ga", 0.1667, 0.3333, 0.3942], ["Ga", 0.3333, 0.6667, 0.3942], ["Ga", 0.3333, 0.1667, 0.3942], ["Ga", 0.5, 0.5, 0.3942], ["Ga", 0.6667, 0.8333, 0.3942], ["Ga", 0.5, 0.0, 0.3942], ["Ga", 0.6667, 0.3333, 0.3942], ["Ga", 0.8333, 0.6667, 0.3942], ["Ga", 0.8333, 0.1667, 0.3942], ["N", 0.1667, 0.6667, 0.3799], ["N", 0.3333, 1.0, 0.3799], ["N", 0.1667, 0.1667, 0.3799], ["N", 0.3333, 0.5, 0.3799], ["N", 0.5, 0.8333, 0.3799], ["N", 0.5, 0.3333, 0.3799], ["N", 0.6667, 0.6667, 0.3799], ["N", 0.8333, 1.0, 0.3799], ["N", 0.6667, 0.1667, 0.3799], ["N", 0.8333, 0.5, 0.3799], ["N", 0.0, 0.8333, 0.3799], ["N", 1.0, 0.3333, 0.3799], ["H", 0.3333, 1.0, 0.3572], ["H", 0.1667, 0.1667, 0.3572], ["H", 0.3333, 0.5, 0.3572], ["H", 0.5, 0.8333, 0.3572], ["H", 0.6667, 0.6667, 0.3572], ["H", 0.6667, 0.1667, 0.3572], ["H", 0.8333, 0.5, 0.3572], ["H", 0.0, 0.8333, 0.3572], ["H", 1.0, 0.3333, 0.3572], ["Ga", 0.0009, 0.4982, 0.001], ["Ga", 0.1624, 0.8324, 0.0006], ["Ga", 0.9928, 0.9886, 0.9991], ["Ga", 0.1633, 0.3324, 0.0023], ["Ga", 0.3352, 0.6684, 0.0029], ["Ga", 0.3317, 0.1703, 0.9993], ["Ga", 0.4952, 0.4978, 0.9988], ["Ga", 0.6581, 0.8245, 0.0002], ["Ga", 0.4968, 0.0006, 0.0018], ["Ga", 0.6732, 0.3354, 0.9993], ["Ga", 0.8329, 0.6622, 0.9989], ["Ga", 0.8292, 0.1584, 0.0006], ["N", 0.1659, 0.6677, 0.0146], ["N", 0.3295, 0.0009, 0.0142], ["N", 0.1602, 0.1607, 0.0132], ["N", 0.3323, 0.4988, 0.0162], ["N", 0.5001, 0.8366, 0.0153], ["N", 0.5024, 0.3334, 0.0127], ["N", 0.6651, 0.6613, 0.0133], ["N", 0.8286, 0.9925, 0.0141], ["N", 0.666, 0.1656, 0.0144], ["N", 0.8351, 0.4991, 0.0148], ["N", 0.996, 0.8278, 0.015], ["N", 0.9928, 0.3274, 0.0146], ["Ga", 0.1665, 0.6671, 0.0582], ["Ga", 0.3326, 0.0001, 0.0579], ["Ga", 0.1655, 0.1651, 0.0575], ["Ga", 0.334, 0.4999, 0.0587], ["Ga", 0.5007, 0.8341, 0.0586], ["Ga", 0.5007, 0.3337, 0.0572], ["Ga", 0.6668, 0.6656, 0.0573], ["Ga", 0.8331, 0.999, 0.0577], ["Ga", 0.667, 0.1672, 0.058], ["Ga", 0.8335, 0.5002, 0.058], ["Ga", 0.9992, 0.8325, 0.058], ["Ga", 0.9988, 0.3327, 0.0582], ["N", 0.0, 0.5, 0.0722], ["N", 0.1667, 0.8333, 0.0722], ["N", 0.0, 0.0, 0.0722], ["N", 0.1667, 0.3333, 0.0722], ["N", 0.3333, 0.6667, 0.0722], ["N", 0.3333, 0.1667, 0.0722], ["N", 0.5, 0.5, 0.0722], ["N", 0.6667, 0.8333, 0.0722], ["N", 0.5, 0.0, 0.0722], ["N", 0.6667, 0.3333, 0.0722], ["N", 0.8333, 0.6667, 0.0722], ["N", 0.8333, 0.1667, 0.0722], ["Ga", 0.0, 0.5, 0.1159], ["Ga", 0.1667, 0.8333, 0.1159], ["Ga", 0.0, 0.0, 0.1159], ["Ga", 0.1667, 0.3333, 0.1159], ["Ga", 0.3333, 0.6667, 0.1159], ["Ga", 0.3333, 0.1667, 0.1159], ["Ga", 0.5, 0.5, 0.1159], ["Ga", 0.6667, 0.8333, 0.1159], ["Ga", 0.5, 0.0, 0.1159], ["Ga", 0.6667, 0.3333, 0.1159], ["Ga", 0.8333, 0.6667, 0.1159], ["Ga", 0.8333, 0.1667, 0.1159], ["N", 0.1667, 0.6667, 0.1302], ["N", 0.3333, 1.0, 0.1302], ["N", 0.1667, 0.1667, 0.1302], ["N", 0.3333, 0.5, 0.1302], ["N", 0.5, 0.8333, 0.1302], ["N", 0.5, 0.3333, 0.1302], ["N", 0.6667, 0.6667, 0.1302], ["N", 0.8333, 1.0, 0.1302], ["N", 0.6667, 0.1667, 0.1302], ["N", 0.8333, 0.5, 0.1302], ["N", 0.0, 0.8333, 0.1302], ["N", 1.0, 0.3333, 0.1302], ["Ga", 0.1667, 0.6667, 0.1738], ["Ga", 0.3333, 1.0, 0.1738], ["Ga", 0.1667, 0.1667, 0.1738], ["Ga", 0.3333, 0.5, 0.1738], ["Ga", 0.5, 0.8333, 0.1738], ["Ga", 0.5, 0.3333, 0.1738], ["Ga", 0.6667, 0.6667, 0.1738], ["Ga", 0.8333, 1.0, 0.1738], ["Ga", 0.6667, 0.1667, 0.1738], ["Ga", 0.8333, 0.5, 0.1738], ["Ga", 0.0, 0.8333, 0.1738], ["Ga", 1.0, 0.3333, 0.1738], ["N", 0.0, 0.5, 0.1881], ["N", 0.1667, 0.8333, 0.1881], ["N", 0.0, 0.0, 0.1881], ["N", 0.1667, 0.3333, 0.1881], ["N", 0.3333, 0.6667, 0.1881], ["N", 0.3333, 0.1667, 0.1881], ["N", 0.5, 0.5, 0.1881], ["N", 0.6667, 0.8333, 0.1881], ["N", 0.5, 0.0, 0.1881], ["N", 0.6667, 0.3333, 0.1881], ["N", 0.8333, 0.6667, 0.1881], ["N", 0.8333, 0.1667, 0.1881], ["Ga", 0.0, 0.5, 0.2318], ["Ga", 0.1667, 0.8333, 0.2318], ["Ga", 0.0, 0.0, 0.2318], ["Ga", 0.1667, 0.3333, 0.2318], ["Ga", 0.3333, 0.6667, 0.2318], ["Ga", 0.3333, 0.1667, 0.2318], ["Ga", 0.5, 0.5, 0.2318], ["Ga", 0.6667, 0.8333, 0.2318], ["Ga", 0.5, 0.0, 0.2318], ["Ga", 0.6667, 0.3333, 0.2318], ["Ga", 0.8333, 0.6667, 0.2318], ["Ga", 0.8333, 0.1667, 0.2318], ["N", 0.1667, 0.6667, 0.2461], ["N", 0.3333, 1.0, 0.2461], ["N", 0.1667, 0.1667, 0.2461], ["N", 0.3333, 0.5, 0.2461], ["N", 0.5, 0.8333, 0.2461], ["N", 0.5, 0.3333, 0.2461], ["N", 0.6667, 0.6667, 0.2461], ["N", 0.8333, 1.0, 0.2461], ["N", 0.6667, 0.1667, 0.2461], ["N", 0.8333, 0.5, 0.2461], ["N", 0.0, 0.8333, 0.2461], ["N", 1.0, 0.3333, 0.2461], ["H", 0.3333, 1.0, 0.2688], ["H", 0.1667, 0.1667, 0.2688], ["H", 0.3333, 0.5, 0.2688], ["H", 0.5, 0.8333, 0.2688], ["H", 0.6667, 0.6667, 0.2688], ["H", 0.6667, 0.1667, 0.2688], ["H", 0.8333, 0.5, 0.2688], ["H", 0.0, 0.8333, 0.2688], ["H", 1.0, 0.3333, 0.2688], ["Al", 0.4754, 0.651, 0.9384], ["Al", 0.9271, 0.3241, 0.7761], ["O", 0.9826, 0.033, 0.8251], ["O", 0.8197, 0.8759, 0.777], ["O", 0.5104, 0.8539, 0.9013], ["O", 0.8978, 0.6153, 0.8198], ["O", 0.155, 0.9075, 0.8071], ["O", 0.5387, 0.1747, 0.7493], ["O", 0.4931, 0.0444, 0.9607], ["O", 0.0317, 0.2701, 0.7142], ["Al", 0.6668, 0.1635, 0.9463], ["Al", 0.19, 0.5221, 0.9475], ["O", 0.7173, 0.2361, 0.8491], ["Al", 0.5536, 0.2108, 0.8361], ["O", 0.6396, 0.3444, 0.8049], ["O", 0.8242, 0.3955, 0.763], ["Al", 0.7973, 0.9529, 0.9452], ["O", 0.1651, 0.8767, 0.9596], ["O", 0.8789, 0.2134, 0.664], ["O", 0.8063, 0.9492, 0.9064], ["O", 0.2461, 0.4567, 0.8137], ["Al", 0.7267, 0.529, 0.8025], ["O", 0.7677, 0.5563, 0.8755], ["O", 0.4291, 0.3495, 0.7733], ["O", 0.0156, 0.7109, 0.7612], ["O", 0.8592, 0.4768, 0.7111], ["O", 0.4441, 0.7722, 0.8187], ["Al", 0.8567, 0.3511, 0.6837], ["O", 0.1975, 0.0694, 0.8631], ["O", 0.8673, 0.6475, 0.9587], ["O", 0.1669, 0.3626, 0.9625], ["Al", 0.811, 0.761, 0.7486], ["O", 0.1219, 0.6712, 0.7166], ["O", 0.1034, 0.1949, 0.7719], ["O", 0.1504, 0.2764, 0.8607], ["O", 0.1807, 0.6835, 0.8083], ["O", 0.6582, 0.7691, 0.8559], ["Al", 0.3272, 0.0196, 0.9466], ["O", 0.5682, 0.9475, 0.7276], ["O", 0.3924, 0.3751, 0.8912], ["Zr", 0.4997, 0.5179, 0.7424], ["Al", 0.4853, 0.9899, 0.8924], ["O", 0.7379, 0.0028, 0.814], ["O", 0.6216, 0.5822, 0.8228], ["O", 0.1777, 0.8255, 0.6663], ["O", 0.1534, 0.79, 0.8613], ["Al", 0.8915, 0.5117, 0.9379], ["O", 0.3142, 0.313, 0.7183], ["O", 0.9343, 0.9275, 0.9597], ["Al", 0.8086, 0.1536, 0.835], ["O", 0.3249, 0.681, 0.6681], ["O", 0.1725, 0.2788, 0.665], ["O", 0.6355, 0.8088, 0.9585], ["Al", 0.9791, 0.1499, 0.6845], ["O", 0.7849, 0.1048, 0.9591], ["O", 0.7983, 0.6637, 0.669], ["Zr", 0.0081, 0.0827, 0.883], ["O", 0.3638, 0.8596, 0.7719], ["Al", 0.9789, 0.5439, 0.7423], ["Al", 0.4973, 0.2415, 0.7813], ["Al", 0.1037, 0.3817, 0.8395], ["O", 0.4399, 0.0985, 0.8057], ["O", 0.3418, 0.6729, 0.9621], ["Al", 0.6995, 0.3311, 0.7325], ["O", 0.4675, 0.499, 0.9584], ["O", 0.5057, 0.6626, 0.7754], ["O", 0.0312, 0.5116, 0.9593], ["Al", 0.0497, 0.7247, 0.8001], ["Zr", 0.3435, 0.888, 0.819], ["O", 0.7121, 0.3653, 0.6647], ["Al", 0.1588, 0.6577, 0.6794], ["Zr", 0.5193, 0.7874, 0.6968], ["O", 0.3304, 0.1763, 0.957], ["O", 0.4987, 0.4465, 0.667], ["O", 0.7166, 0.5953, 0.7665], ["O", 0.1111, 0.1831, 0.917], ["O", 0.7314, 0.3387, 0.9592], ["Al", 0.6782, 0.4909, 0.6836], ["Al", 0.4429, 0.987, 0.7443], ["O", 0.4165, 0.6156, 0.717], ["Al", 0.7895, 0.2555, 0.8856], ["Al", 0.1827, 0.9265, 0.8848], ["Al", 0.1662, 0.2996, 0.7374], ["O", 0.0177, 0.5018, 0.6647], ["O", 0.005, 0.6684, 0.9149], ["Al", 0.8276, 0.8433, 0.6905], ["O", 0.4723, 0.9758, 0.6689], ["O", 0.7458, 0.2207, 0.7116], ["Al", 0.3131, 0.2645, 0.8581], ["O", 0.9531, 0.2799, 0.8135], ["O", 0.8759, 0.1656, 0.8717], ["Zr", 0.5933, 0.5415, 0.8687], ["O", 0.4957, 0.3136, 0.8539], ["O", 0.8671, 0.4083, 0.9055], ["O", 0.2891, 0.9538, 0.7203], ["O", 0.2988, 0.5226, 0.9191], ["Al", 0.9962, 0.8065, 0.9377], ["O", 0.4597, 0.0218, 0.8553], ["O", 0.6855, 0.7291, 0.7189], ["O", 0.3317, 0.1426, 0.667], ["Al", 0.6419, 0.8213, 0.8911], ["Al", 0.1441, 0.0454, 0.8229], ["Zr", 0.2996, 0.3378, 0.9305], ["Al", 0.3316, 0.2996, 0.6809], ["Al", 0.9101, 0.0562, 0.7895], ["O", 0.0397, 0.475, 0.8583], ["Al", 0.7582, 0.083, 0.7283], ["O", 0.3327, 0.9857, 0.9086], ["O", 0.0775, 0.4845, 0.7641], ["O", 0.971, 0.991, 0.6668], ["Zr", 0.2988, 0.622, 0.7829], ["Zr", 0.9722, 0.5992, 0.8703], ["O", 0.6063, 0.4206, 0.719], ["Al", 0.1038, 0.8166, 0.7284], ["O", 0.285, 0.4488, 0.7591], ["O", 0.0377, 0.9121, 0.9044], ["O", 0.6665, 0.8182, 0.666], ["O", 0.2757, 0.2201, 0.8182], ["Al", 0.3258, 0.9864, 0.6808], ["O", 0.954, 0.834, 0.7203], ["O", 0.8424, 0.1449, 0.7637], ["O", 0.8336, 0.0055, 0.707], ["Al", 0.2681, 0.3288, 0.7904], ["O", 0.5828, 0.6547, 0.9073], ["O", 0.6397, 0.1415, 0.9077], ["Zr", 0.6323, 0.7808, 0.8109]]}, "structure_after_r2scan": {"lattice_angstrom": [[9.567, 5.524, 0.0], [-9.567, 5.524, 0.0], [0.0, 0.0, 44.821]], "sites_fractional": [["Ga", 0.0035, 0.4989, 0.6237], ["Ga", 0.1666, 0.8323, 0.6244], ["Ga", 0.0006, 0.9998, 0.6264], ["Ga", 0.1674, 0.3282, 0.6258], ["Ga", 0.3368, 0.6686, 0.6268], ["Ga", 0.3341, 0.1624, 0.6244], ["Ga", 0.5022, 0.4965, 0.6264], ["Ga", 0.6693, 0.8324, 0.6252], ["Ga", 0.5016, 0.9973, 0.6281], ["Ga", 0.6711, 0.3343, 0.6252], ["Ga", 0.8324, 0.6666, 0.6279], ["Ga", 0.8381, 0.1701, 0.6249], ["N", 0.1706, 0.6677, 0.6112], ["N", 0.3357, 0.9975, 0.6115], ["N", 0.1677, 0.1615, 0.6106], ["N", 0.3356, 0.4996, 0.6132], ["N", 0.5024, 0.8335, 0.6121], ["N", 0.5017, 0.3299, 0.6113], ["N", 0.666, 0.6633, 0.6116], ["N", 0.8344, 0.001, 0.6113], ["N", 0.6671, 0.1647, 0.6125], ["N", 0.8375, 0.5039, 0.6112], ["N", 0.9986, 0.8316, 0.6126], ["N", 0.0063, 0.3345, 0.6101], ["Ga", 0.1675, 0.6668, 0.5678], ["Ga", 0.3342, 0.9999, 0.568], ["Ga", 0.1664, 0.1656, 0.5678], ["Ga", 0.3336, 0.5001, 0.5688], ["Ga", 0.5003, 0.8337, 0.5685], ["Ga", 0.5003, 0.333, 0.568], ["Ga", 0.6666, 0.6659, 0.5683], ["Ga", 0.8335, 0.0002, 0.5681], ["Ga", 0.6662, 0.1659, 0.5686], ["Ga", 0.8339, 0.5014, 0.568], ["Ga", 0.999, 0.8328, 0.5686], ["Ga", 0.0012, 0.3335, 0.5674], ["N", 0.0, 0.5, 0.5538], ["N", 0.1667, 0.8333, 0.5538], ["N", 0.0, 0.0, 0.5538], ["N", 0.1667, 0.3333, 0.5538], ["N", 0.3333, 0.6667, 0.5538], ["N", 0.3333, 0.1667, 0.5538], ["N", 0.5, 0.5, 0.5538], ["N", 0.6667, 0.8333, 0.5538], ["N", 0.5, 0.0, 0.5538], ["N", 0.6667, 0.3333, 0.5538], ["N", 0.8333, 0.6667, 0.5538], ["N", 0.8333, 0.1667, 0.5538], ["Ga", 0.0, 0.5, 0.5101], ["Ga", 0.1667, 0.8333, 0.5101], ["Ga", 0.0, 0.0, 0.5101], ["Ga", 0.1667, 0.3333, 0.5101], ["Ga", 0.3333, 0.6667, 0.5101], ["Ga", 0.3333, 0.1667, 0.5101], ["Ga", 0.5, 0.5, 0.5101], ["Ga", 0.6667, 0.8333, 0.5101], ["Ga", 0.5, 0.0, 0.5101], ["Ga", 0.6667, 0.3333, 0.5101], ["Ga", 0.8333, 0.6667, 0.5101], ["Ga", 0.8333, 0.1667, 0.5101], ["N", 0.1667, 0.6667, 0.4958], ["N", 0.3333, 1.0, 0.4958], ["N", 0.1667, 0.1667, 0.4958], ["N", 0.3333, 0.5, 0.4958], ["N", 0.5, 0.8333, 0.4958], ["N", 0.5, 0.3333, 0.4958], ["N", 0.6667, 0.6667, 0.4958], ["N", 0.8333, 1.0, 0.4958], ["N", 0.6667, 0.1667, 0.4958], ["N", 0.8333, 0.5, 0.4958], ["N", 0.0, 0.8333, 0.4958], ["N", 1.0, 0.3333, 0.4958], ["Ga", 0.1667, 0.6667, 0.4522], ["Ga", 0.3333, 1.0, 0.4522], ["Ga", 0.1667, 0.1667, 0.4522], ["Ga", 0.3333, 0.5, 0.4522], ["Ga", 0.5, 0.8333, 0.4522], ["Ga", 0.5, 0.3333, 0.4522], ["Ga", 0.6667, 0.6667, 0.4522], ["Ga", 0.8333, 1.0, 0.4522], ["Ga", 0.6667, 0.1667, 0.4522], ["Ga", 0.8333, 0.5, 0.4522], ["Ga", 0.0, 0.8333, 0.4522], ["Ga", 1.0, 0.3333, 0.4522], ["N", 0.0, 0.5, 0.4379], ["N", 0.1667, 0.8333, 0.4379], ["N", 0.0, 0.0, 0.4379], ["N", 0.1667, 0.3333, 0.4379], ["N", 0.3333, 0.6667, 0.4379], ["N", 0.3333, 0.1667, 0.4379], ["N", 0.5, 0.5, 0.4379], ["N", 0.6667, 0.8333, 0.4379], ["N", 0.5, 0.0, 0.4379], ["N", 0.6667, 0.3333, 0.4379], ["N", 0.8333, 0.6667, 0.4379], ["N", 0.8333, 0.1667, 0.4379], ["Ga", 0.0, 0.5, 0.3942], ["Ga", 0.1667, 0.8333, 0.3942], ["Ga", 0.0, 0.0, 0.3942], ["Ga", 0.1667, 0.3333, 0.3942], ["Ga", 0.3333, 0.6667, 0.3942], ["Ga", 0.3333, 0.1667, 0.3942], ["Ga", 0.5, 0.5, 0.3942], ["Ga", 0.6667, 0.8333, 0.3942], ["Ga", 0.5, 0.0, 0.3942], ["Ga", 0.6667, 0.3333, 0.3942], ["Ga", 0.8333, 0.6667, 0.3942], ["Ga", 0.8333, 0.1667, 0.3942], ["N", 0.1667, 0.6667, 0.3799], ["N", 0.3333, 1.0, 0.3799], ["N", 0.1667, 0.1667, 0.3799], ["N", 0.3333, 0.5, 0.3799], ["N", 0.5, 0.8333, 0.3799], ["N", 0.5, 0.3333, 0.3799], ["N", 0.6667, 0.6667, 0.3799], ["N", 0.8333, 1.0, 0.3799], ["N", 0.6667, 0.1667, 0.3799], ["N", 0.8333, 0.5, 0.3799], ["N", 0.0, 0.8333, 0.3799], ["N", 1.0, 0.3333, 0.3799], ["H", 0.3333, 1.0, 0.3572], ["H", 0.1667, 0.1667, 0.3572], ["H", 0.3333, 0.5, 0.3572], ["H", 0.5, 0.8333, 0.3572], ["H", 0.6667, 0.6667, 0.3572], ["H", 0.6667, 0.1667, 0.3572], ["H", 0.8333, 0.5, 0.3572], ["H", 0.0, 0.8333, 0.3572], ["H", 1.0, 0.3333, 0.3572], ["Ga", 0.0005, 0.5012, 0.0007], ["Ga", 0.163, 0.8356, 0.0005], ["Ga", 0.9931, 0.9921, 0.9991], ["Ga", 0.1637, 0.3362, 0.0022], ["Ga", 0.3353, 0.6712, 0.0028], ["Ga", 0.332, 0.1736, 0.9994], ["Ga", 0.4956, 0.5013, 0.9986], ["Ga", 0.6588, 0.8279, 0.0], ["Ga", 0.4974, 0.0041, 0.0016], ["Ga", 0.6735, 0.3391, 0.9993], ["Ga", 0.8334, 0.6658, 0.9989], ["Ga", 0.8294, 0.1619, 0.0005], ["N", 0.166, 0.6704, 0.0147], ["N", 0.3302, 0.0041, 0.0143], ["N", 0.1607, 0.1644, 0.0132], ["N", 0.333, 0.502, 0.0162], ["N", 0.5005, 0.8396, 0.0152], ["N", 0.5029, 0.3367, 0.0127], ["N", 0.6656, 0.6647, 0.0134], ["N", 0.8289, 0.996, 0.0142], ["N", 0.6664, 0.1689, 0.0145], ["N", 0.8355, 0.5025, 0.0148], ["N", 0.9969, 0.8314, 0.015], ["N", 0.9929, 0.3307, 0.0147], ["Ga", 0.1664, 0.6674, 0.0581], ["Ga", 0.3326, 0.0005, 0.0579], ["Ga", 0.1655, 0.1656, 0.0574], ["Ga", 0.334, 0.5002, 0.0587], ["Ga", 0.5007, 0.8345, 0.0585], ["Ga", 0.5008, 0.3342, 0.0571], ["Ga", 0.6668, 0.6659, 0.0572], ["Ga", 0.8329, 0.9993, 0.0577], ["Ga", 0.6671, 0.1674, 0.058], ["Ga", 0.8336, 0.5006, 0.0579], ["Ga", 0.9992, 0.8328, 0.058], ["Ga", 0.9987, 0.3329, 0.0581], ["N", 0.0, 0.5, 0.0722], ["N", 0.1667, 0.8333, 0.0722], ["N", 0.0, 0.0, 0.0722], ["N", 0.1667, 0.3333, 0.0722], ["N", 0.3333, 0.6667, 0.0722], ["N", 0.3333, 0.1667, 0.0722], ["N", 0.5, 0.5, 0.0722], ["N", 0.6667, 0.8333, 0.0722], ["N", 0.5, 0.0, 0.0722], ["N", 0.6667, 0.3333, 0.0722], ["N", 0.8333, 0.6667, 0.0722], ["N", 0.8333, 0.1667, 0.0722], ["Ga", 0.0, 0.5, 0.1159], ["Ga", 0.1667, 0.8333, 0.1159], ["Ga", 0.0, 0.0, 0.1159], ["Ga", 0.1667, 0.3333, 0.1159], ["Ga", 0.3333, 0.6667, 0.1159], ["Ga", 0.3333, 0.1667, 0.1159], ["Ga", 0.5, 0.5, 0.1159], ["Ga", 0.6667, 0.8333, 0.1159], ["Ga", 0.5, 0.0, 0.1159], ["Ga", 0.6667, 0.3333, 0.1159], ["Ga", 0.8333, 0.6667, 0.1159], ["Ga", 0.8333, 0.1667, 0.1159], ["N", 0.1667, 0.6667, 0.1302], ["N", 0.3333, 1.0, 0.1302], ["N", 0.1667, 0.1667, 0.1302], ["N", 0.3333, 0.5, 0.1302], ["N", 0.5, 0.8333, 0.1302], ["N", 0.5, 0.3333, 0.1302], ["N", 0.6667, 0.6667, 0.1302], ["N", 0.8333, 1.0, 0.1302], ["N", 0.6667, 0.1667, 0.1302], ["N", 0.8333, 0.5, 0.1302], ["N", 0.0, 0.8333, 0.1302], ["N", 1.0, 0.3333, 0.1302], ["Ga", 0.1667, 0.6667, 0.1738], ["Ga", 0.3333, 1.0, 0.1738], ["Ga", 0.1667, 0.1667, 0.1738], ["Ga", 0.3333, 0.5, 0.1738], ["Ga", 0.5, 0.8333, 0.1738], ["Ga", 0.5, 0.3333, 0.1738], ["Ga", 0.6667, 0.6667, 0.1738], ["Ga", 0.8333, 1.0, 0.1738], ["Ga", 0.6667, 0.1667, 0.1738], ["Ga", 0.8333, 0.5, 0.1738], ["Ga", 0.0, 0.8333, 0.1738], ["Ga", 1.0, 0.3333, 0.1738], ["N", 0.0, 0.5, 0.1881], ["N", 0.1667, 0.8333, 0.1881], ["N", 0.0, 0.0, 0.1881], ["N", 0.1667, 0.3333, 0.1881], ["N", 0.3333, 0.6667, 0.1881], ["N", 0.3333, 0.1667, 0.1881], ["N", 0.5, 0.5, 0.1881], ["N", 0.6667, 0.8333, 0.1881], ["N", 0.5, 0.0, 0.1881], ["N", 0.6667, 0.3333, 0.1881], ["N", 0.8333, 0.6667, 0.1881], ["N", 0.8333, 0.1667, 0.1881], ["Ga", 0.0, 0.5, 0.2318], ["Ga", 0.1667, 0.8333, 0.2318], ["Ga", 0.0, 0.0, 0.2318], ["Ga", 0.1667, 0.3333, 0.2318], ["Ga", 0.3333, 0.6667, 0.2318], ["Ga", 0.3333, 0.1667, 0.2318], ["Ga", 0.5, 0.5, 0.2318], ["Ga", 0.6667, 0.8333, 0.2318], ["Ga", 0.5, 0.0, 0.2318], ["Ga", 0.6667, 0.3333, 0.2318], ["Ga", 0.8333, 0.6667, 0.2318], ["Ga", 0.8333, 0.1667, 0.2318], ["N", 0.1667, 0.6667, 0.2461], ["N", 0.3333, 1.0, 0.2461], ["N", 0.1667, 0.1667, 0.2461], ["N", 0.3333, 0.5, 0.2461], ["N", 0.5, 0.8333, 0.2461], ["N", 0.5, 0.3333, 0.2461], ["N", 0.6667, 0.6667, 0.2461], ["N", 0.8333, 1.0, 0.2461], ["N", 0.6667, 0.1667, 0.2461], ["N", 0.8333, 0.5, 0.2461], ["N", 0.0, 0.8333, 0.2461], ["N", 1.0, 0.3333, 0.2461], ["H", 0.3333, 1.0, 0.2688], ["H", 0.1667, 0.1667, 0.2688], ["H", 0.3333, 0.5, 0.2688], ["H", 0.5, 0.8333, 0.2688], ["H", 0.6667, 0.6667, 0.2688], ["H", 0.6667, 0.1667, 0.2688], ["H", 0.8333, 0.5, 0.2688], ["H", 0.0, 0.8333, 0.2688], ["H", 1.0, 0.3333, 0.2688], ["Al", 0.4743, 0.6543, 0.9384], ["Al", 0.9316, 0.3331, 0.7765], ["O", 0.9843, 0.0408, 0.8254], ["O", 0.8238, 0.8851, 0.7771], ["O", 0.5112, 0.8643, 0.901], ["O", 0.9012, 0.6252, 0.8202], ["O", 0.1581, 0.917, 0.8072], ["O", 0.5435, 0.1849, 0.7494], ["O", 0.4931, 0.0511, 0.9608], ["O", 0.0361, 0.2754, 0.7144], ["Al", 0.6668, 0.1699, 0.9462], ["Al", 0.1889, 0.5281, 0.9471], ["O", 0.7186, 0.2436, 0.8492], ["Al", 0.5551, 0.2194, 0.8363], ["O", 0.6434, 0.3551, 0.8056], ["O", 0.8292, 0.4047, 0.7635], ["Al", 0.7971, 0.9581, 0.9451], ["O", 0.1657, 0.8817, 0.9598], ["O", 0.8815, 0.2197, 0.6642], ["O", 0.8058, 0.9547, 0.9066], ["O", 0.2506, 0.4655, 0.8142], ["Al", 0.7299, 0.5394, 0.803], ["O", 0.7682, 0.5648, 0.8761], ["O", 0.4341, 0.3591, 0.774], ["O", 0.0209, 0.7185, 0.7614], ["O", 0.8656, 0.4848, 0.7115], ["O", 0.4469, 0.782, 0.8191], ["Al", 0.8605, 0.3583, 0.6841], ["O", 0.1975, 0.0769, 0.8635], ["O", 0.8672, 0.6536, 0.9589], ["O", 0.1663, 0.3696, 0.9627], ["Al", 0.8143, 0.7699, 0.7488], ["O", 0.1276, 0.6796, 0.7169], ["O", 0.1079, 0.2018, 0.7724], ["O", 0.1518, 0.2841, 0.8611], ["O", 0.1841, 0.6931, 0.8083], ["O", 0.6597, 0.7788, 0.856], ["Al", 0.3268, 0.0251, 0.9466], ["O", 0.5731, 0.9575, 0.7283], ["O", 0.3907, 0.3808, 0.8918], ["Zr", 0.5027, 0.5258, 0.7432], ["Al", 0.485, 0.9995, 0.8921], ["O", 0.7409, 0.0128, 0.8139], ["O", 0.6244, 0.5914, 0.8231], ["O", 0.1818, 0.8312, 0.6664], ["O", 0.1495, 0.7967, 0.8616], ["Al", 0.8917, 0.5192, 0.9375], ["O", 0.318, 0.3197, 0.7187], ["O", 0.934, 0.9328, 0.9599], ["Al", 0.8114, 0.1626, 0.835], ["O", 0.3294, 0.6876, 0.6682], ["O", 0.1745, 0.2826, 0.6651], ["O", 0.6357, 0.8136, 0.9585], ["Al", 0.9813, 0.1557, 0.6848], ["O", 0.7839, 0.1097, 0.9591], ["O", 0.7997, 0.6693, 0.6691], ["Zr", 0.0085, 0.0902, 0.8829], ["O", 0.3672, 0.8684, 0.7717], ["Al", 0.9848, 0.552, 0.7428], ["Al", 0.504, 0.2525, 0.7815], ["Al", 0.1079, 0.3912, 0.8398], ["O", 0.445, 0.1086, 0.8055], ["O", 0.3413, 0.6773, 0.9621], ["Al", 0.7059, 0.3415, 0.7327], ["O", 0.4665, 0.5033, 0.9584], ["O", 0.5088, 0.6717, 0.7759], ["O", 0.0307, 0.5182, 0.9593], ["Al", 0.0532, 0.7343, 0.8004], ["Zr", 0.3479, 0.8975, 0.8184], ["O", 0.7152, 0.3721, 0.6651], ["Al", 0.1635, 0.6639, 0.6798], ["Zr", 0.5261, 0.7962, 0.6977], ["O", 0.3282, 0.1805, 0.9573], ["O", 0.5002, 0.4511, 0.6671], ["O", 0.7201, 0.6049, 0.7668], ["O", 0.1073, 0.1904, 0.9175], ["O", 0.7303, 0.3439, 0.9593], ["Al", 0.6794, 0.4972, 0.6837], ["Al", 0.4474, 0.9973, 0.7445], ["O", 0.42, 0.6255, 0.7178], ["Al", 0.7895, 0.2625, 0.8857], ["Al", 0.1817, 0.9337, 0.8849], ["Al", 0.1702, 0.3058, 0.7377], ["O", 0.0216, 0.5079, 0.665], ["O", 0.0045, 0.6758, 0.9149], ["Al", 0.8302, 0.8503, 0.6906], ["O", 0.4754, 0.9824, 0.6691], ["O", 0.7507, 0.2292, 0.7122], ["Al", 0.3143, 0.2714, 0.8586], ["O", 0.9571, 0.2896, 0.8139], ["O", 0.8756, 0.172, 0.872], ["Zr", 0.5938, 0.5488, 0.8687], ["O", 0.4968, 0.3213, 0.8545], ["O", 0.868, 0.4146, 0.9056], ["O", 0.2926, 0.9617, 0.7205], ["O", 0.2978, 0.5277, 0.919], ["Al", 0.9966, 0.813, 0.9377], ["O", 0.4594, 0.0313, 0.8553], ["O", 0.6892, 0.739, 0.7192], ["O", 0.3339, 0.148, 0.6673], ["Al", 0.641, 0.8288, 0.8912], ["Al", 0.146, 0.0538, 0.8231], ["Zr", 0.2963, 0.3412, 0.9304], ["Al", 0.3337, 0.3047, 0.6812], ["Al", 0.914, 0.0644, 0.7897], ["O", 0.0444, 0.4849, 0.8584], ["Al", 0.7624, 0.0916, 0.7289], ["O", 0.3324, 0.9936, 0.9086], ["O", 0.0827, 0.4917, 0.7644], ["O", 0.9723, 0.9965, 0.667], ["Zr", 0.3016, 0.6299, 0.7833], ["Zr", 0.9726, 0.6062, 0.8701], ["O", 0.6122, 0.4308, 0.7195], ["Al", 0.1075, 0.824, 0.7286], ["O", 0.2883, 0.4555, 0.7595], ["O", 0.039, 0.9213, 0.905], ["O", 0.6687, 0.823, 0.6661], ["O", 0.2779, 0.2282, 0.8188], ["Al", 0.329, 0.9925, 0.681], ["O", 0.9572, 0.841, 0.7206], ["O", 0.8474, 0.1543, 0.764], ["O", 0.8346, 0.0124, 0.7071], ["Al", 0.2726, 0.3373, 0.791], ["O", 0.5809, 0.662, 0.9072], ["O", 0.6388, 0.1502, 0.9077], ["Zr", 0.6348, 0.7905, 0.8112]]}, "definitions": "The barrier for holes is the channel's valence edge less the insulator's, and that for electrons is the insulator's conduction edge less the channel's. By our own rule, the glass's valence edge passes over one filled level for every 20 anions, which in oxides usually puts it 0.2 to 0.7 eV under the highest, and with nitrogen can put it further. Its conduction edge passes over up to as many empty levels that are spread over fewer than ten atoms.", "run_times": ["r²SCAN and HSE06 on the channel's crystal (4 atoms): 11 s on 16 vCPUs (Intel Xeon).", "melt, quench and vibrations of the glass with PET-MAD, 6 runs (117 atoms): 1,742 to 2,036 s each on 4 vCPUs (AMD EPYC).", "r²SCAN relaxation of the glass in the DFT code, 6 runs (117 atoms): 76 to 155 s each on 16 vCPUs (AMD EPYC).", "levels of the glass in the DFT code, once with HSE06 and twice with dielectric-dependent PBE0, 6 runs (117 atoms): 183 to 351 s each on 16 vCPUs (AMD EPYC, Intel Xeon).", "melt and quench of the insulator on the channel with PET-MAD, 10 runs (294 atoms): 998 to 1,657 s each on 16 vCPUs (AMD EPYC, Intel Xeon).", "r²SCAN relaxation of the stack in the DFT code, 10 runs (384 atoms): 282 to 638 s each on 16 vCPUs (AMD EPYC, Intel Xeon)."]}